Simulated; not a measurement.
{"formula": "KU(BO3)2", "space_group": "R-3", "property": "orbital make-up of the electronic states", "method": {"name": "r²SCAN+U (U = 1 eV on uranium), with Löwdin's projections of the states", "program": "dft", "known_error": "We haven't tested it with a U on an f shell, and without a U another choice of orbitals often changes a share by 10 to 60% of itself, and typically moves a centre by 0.1 eV, or by 0.3 for an early metal's d and 0.7 for a metal's p."}, "notes": ["The DFT code projects the states on free atoms' orbitals, made orthogonal by Löwdin's method, and our own script averages over energy, so counts and shares are approximate.", "A shell's centre is the mean energy of the middle 80% of its filled states, over all its element's atoms, and its marks are the means around their 10% and 90% points. Its count includes its share of the bonds, so a formally empty shell has one too.", "What a shell has below the lowest energy that is counted, as in the 2s bands of N, O and F, is left out, so its count can be short.", "Energies are from the valence-band top, and states are counted down to −12 eV, or −17 for K 3p. A shell may have gaps between its marks, so its centre is a mean and needn't be a level. Weight in a distant band can pull a mark far out, and the centre too.", "The U lowers the filled states of the shell that it acts on and raises the empty ones, so these figures depend on its size.", "In reality the 5f states of U are much changed by spin–orbit coupling and by correlation, which are left out, so their figures are only a rough guide.", "The shares of the highest filled and the lowest empty state are means over any states that are degenerate with them. Those within 0.3 eV can differ, since a flatter band nearby can outweigh that state.", "The rest of the states lies in shells that aren't named, such as most elements' outer s, or in no orbital, as between the atoms. Most metals' empty p shells aren't projected on, so their neighbours' counts and shares take in part of that weight.", "The d shell of U is wide enough to take in part of the neighbours' states, so its weight in the filled states can be too high.", "The remaining notes are on the crystal's structure and ground state.", "The ground state's moments on uranium are the spins alone, without the orbital moments that spin–orbit coupling brings. The real moments on uranium, and their order, may be quite different, or they may vanish.", "In our tests on UO₂, CeO₂ and CeF₃, the gap in r²SCAN+U was about 1 to 3 eV too narrow (against the measured gaps in Chen and Kaltsoyannis, J. Phys. Chem. C 126, 11426, 2022; Lukens et al., Chemical Science, 2023; and Itoh et al., Journal of Luminescence, 2009).", "With spin–orbit coupling a gap in r²SCAN+U is usually too narrow, so it needn't be nearer the real one than the gap without.", "r²SCAN+U can choose the wrong magnetic order, or give one to a crystal that really has none."], "caution": "The crystal's structure or ground state is in some doubt; see the notes after the results.", "structure": {"cell": {"a": 5.259, "c": 17.588}, "sites": [["K", "3a", 0, 0, 0], ["U", "3b", 0, 0, 0.5], ["B", "6c", 0, 0, 0.237], ["O", "18f", 0.0433, 0.4495, 0.9042]], "relaxed_in": "r²SCAN+U (U = 1 eV on uranium)", "starting_structure": "a calculated one from the Alexandria database"}, "values": {"filled_shells": {"K 3p": {"electrons_per_atom": 6.0, "centre_eV": -11.73, "lower_mark_eV": -11.7, "upper_mark_eV": -11.7}, "U 6d": {"electrons_per_atom": 1.6, "centre_eV": -4.25, "lower_mark_eV": -6.8, "upper_mark_eV": -2.1}, "U 5f": {"electrons_per_atom": 2.5, "centre_eV": -1.5, "lower_mark_eV": -4.7, "upper_mark_eV": 0.0}, "B 2p": {"electrons_per_atom": 1.0, "centre_eV": -4.75, "lower_mark_eV": -6.0, "upper_mark_eV": -3.6}, "O 2p": {"electrons_per_atom": 4.8, "centre_eV": -3.17, "lower_mark_eV": -6.1, "upper_mark_eV": -1.2}}, "shares_within_0.3_eV_of_the_valence_band_top_percent": {"U 5f": 99, "O 2p": 1}, "shares_within_0.3_eV_of_the_conduction_band_bottom_percent": {"U 5f": 81, "B 2p": 9, "O 2p": 6, "the rest": 4}, "shares_of_the_highest_filled_state_percent": {"U 5f": 99, "O 2p": 1}, "shares_of_the_lowest_empty_state_percent": {"U 5f": 81, "B 2p": 12, "O 2p": 3, "the rest": 4}, "other_spins_edge_below_the_valence_band_top_eV": 0.83, "other_spins_edge_above_the_conduction_band_bottom_eV": 0.48, "top_and_bottom_have_opposite_spins": false}, "ground_state": {"method": "r²SCAN+U", "program": "dft", "energy_above_hull_meV_per_atom": 27, "magnetic_order": "ferromagnetic", "kind_of_order_is_decided_in_this_method": false}, "notes_on_the_results": {"notes": ["The highest energy at which K 3p holds most of the states is −11.70 eV, and the next band begins 4.40 eV above that.", "The remaining notes are on the crystal's structure and ground state.", "The magnetic order is undecided, since the lowest states are too close to rank with confidence.", "The gap depends on the order: in r²SCAN+U and on the same k-points, another state, with opposed spins and no net moment, has a gap that is 0.19 eV wider.", "The electrons with a U may settle in several states, and this is the lowest that a search found in this cell."]}, "run_times": {"this_property": ["r²SCAN+U single point with density of states (10 atoms, 6×6×6 k-mesh, 13×13×13 k-mesh for the density of states, spin-polarised): 48 s on 16 vCPUs (Intel Xeon)."]}}